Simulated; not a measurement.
{"material": "amorphous B₀.₈Hf₀.₂O₁.₃₇N₀.₁₅ on GaN", "family": "amorphous insulators on GaN and silicon carbide", "design": {"channel": "GaN", "host": "B", "guest": "Hf", "share": 0.2, "nitrogen": 0.1}, "what": "one periodic stack of amorphous B₀.₈Hf₀.₂O₁.₃₇N₀.₁₅ and GaN(0001), with two interfaces", "formula": "Ga120Hf10B40H18N128O77", "method": "Quenched from the melt with the learned potential PET-MAD, and partly relaxed in r²SCAN with the channel's inner planes held. The barriers use this stack's line-up, HSE06 edges for the channel, and dielectric-dependent PBE0 edges for the vibrating glass. The channel is two mirrored halves, whose backs are capped with hydrogen and face each other across a gap.", "check_against_measurements": {"summary": "Barriers for holes were compared with 18 photoemission values from three groups, mostly of simple oxides on GaN. A change of insulator within one group's values was 0.63 eV off, against 1.03 eV for predicting no change, but among the metal oxides alone it was hardly better than predicting no change. Barriers for electrons failed the same check (1.6 eV off, no better than no change), and oxynitrides, the interface's own dipole and the other properties are unchecked.", "properties": {"barrier for holes": {"bar": "missed, with an error in a change of 0.63 eV, where 0.5 was allowed and predicting no change gives 1.03", "least_change_taken_as_resolved": "0.65 eV"}}, "failed": {"barrier for electrons": "an error in a change of 1.63 eV, against a bar of 0.50 and 1.60 for predicting no change"}}, "known_limit": "Against 12 measured cases on GaN and SiC, ten of this method's conduction edges were within about 0.8 eV, as often high as low. MgO's was about 3 eV too low, and that of an oxide of Al and Ti 1.5 eV too high. So a change in the barrier for electrons between insulators was no better than predicting none.", "caveats": ["By our own rule, a cell is partly crystallised if its cations' strongest Bragg peak is over half a perfect crystal's. Glassy ones have 0.15 to 0.4 of it, and some lie between.", "The hybrid's gaps of these glasses can miss those of real films by about 2 eV either way. Silica's is 9.9 eV against a measured 8.9 (Afanas'ev and Stesmans, 2000), and MgO's barriers on GaN are 2.3 eV for holes and 0.1 for electrons, against a measured 1.2 and 2.8 (Supardan and colleagues, 2019)."], "quench_ps": 13.8, "partly_crystallised": false, "strongest_bragg_peak_of_the_cations": 0.19, "barriers_ev": {"electrons": 3.61, "holes": 1.224}, "r2scan_gap_at_one_k_point_ev": 1.037, "largest_force_left_ev_angstrom": 0.099, "structure_from_learned_potential": {"lattice_angstrom": [[9.567, 5.524, 0.0], [-9.567, 5.524, 0.0], [0.0, 0.0, 46.405]], "sites_fractional": [["Ga", 0.0044, 0.5084, 0.6069], ["Ga", 0.1655, 0.8295, 0.6025], ["Ga", 0.9947, 0.9978, 0.6013], ["Ga", 0.1676, 0.3304, 0.604], ["Ga", 0.3348, 0.6613, 0.6043], ["Ga", 0.329, 0.1632, 0.6023], ["Ga", 0.4994, 0.4992, 0.603], ["Ga", 0.6603, 0.8456, 0.6073], ["Ga", 0.4937, 0.0013, 0.6046], ["Ga", 0.6625, 0.3366, 0.6013], ["Ga", 0.832, 0.6768, 0.6047], ["Ga", 0.8293, 0.1768, 0.6068], ["N", 0.1693, 0.6632, 0.5902], ["N", 0.33, 0.9975, 0.5896], ["N", 0.1627, 0.163, 0.5897], ["N", 0.3316, 0.4936, 0.5892], ["N", 0.4941, 0.8361, 0.591], ["N", 0.4943, 0.331, 0.5888], ["N", 0.6623, 0.6748, 0.592], ["N", 0.8301, 0.0084, 0.5916], ["N", 0.6623, 0.1663, 0.591], ["N", 0.8364, 0.5086, 0.5917], ["N", 1.0, 0.834, 0.5895], ["N", 0.0003, 0.3376, 0.593], ["Ga", 0.1671, 0.6653, 0.5486], ["Ga", 0.3333, 0.9993, 0.548], ["Ga", 0.1664, 0.1666, 0.548], ["Ga", 0.3331, 0.4991, 0.548], ["Ga", 0.4993, 0.8335, 0.549], ["Ga", 0.499, 0.3331, 0.5475], ["Ga", 0.6661, 0.6685, 0.5493], ["Ga", 0.8317, 0.0011, 0.5491], ["Ga", 0.6662, 0.1656, 0.5487], ["Ga", 0.8354, 0.5024, 0.5491], ["Ga", 0.0001, 0.833, 0.5479], ["Ga", 1.0, 0.3341, 0.5496], ["N", 0.0, 0.5, 0.5349], ["N", 0.1667, 0.8333, 0.5349], ["N", 0.0, 0.0, 0.5349], ["N", 0.1667, 0.3333, 0.5349], ["N", 0.3333, 0.6667, 0.5349], ["N", 0.3333, 0.1667, 0.5349], ["N", 0.5, 0.5, 0.5349], ["N", 0.6667, 0.8333, 0.5349], ["N", 0.5, 0.0, 0.5349], ["N", 0.6667, 0.3333, 0.5349], ["N", 0.8333, 0.6667, 0.5349], ["N", 0.8333, 0.1667, 0.5349], ["Ga", 0.0, 0.5, 0.4927], ["Ga", 0.1667, 0.8333, 0.4927], ["Ga", 0.0, 0.0, 0.4927], ["Ga", 0.1667, 0.3333, 0.4927], ["Ga", 0.3333, 0.6667, 0.4927], ["Ga", 0.3333, 0.1667, 0.4927], ["Ga", 0.5, 0.5, 0.4927], ["Ga", 0.6667, 0.8333, 0.4927], ["Ga", 0.5, 0.0, 0.4927], ["Ga", 0.6667, 0.3333, 0.4927], ["Ga", 0.8333, 0.6667, 0.4927], ["Ga", 0.8333, 0.1667, 0.4927], ["N", 0.1667, 0.6667, 0.4789], ["N", 0.3333, 1.0, 0.4789], ["N", 0.1667, 0.1667, 0.4789], ["N", 0.3333, 0.5, 0.4789], ["N", 0.5, 0.8333, 0.4789], ["N", 0.5, 0.3333, 0.4789], ["N", 0.6667, 0.6667, 0.4789], ["N", 0.8333, 1.0, 0.4789], ["N", 0.6667, 0.1667, 0.4789], ["N", 0.8333, 0.5, 0.4789], ["N", 0.0, 0.8333, 0.4789], ["N", 1.0, 0.3333, 0.4789], ["Ga", 0.1667, 0.6667, 0.4367], ["Ga", 0.3333, 1.0, 0.4367], ["Ga", 0.1667, 0.1667, 0.4367], ["Ga", 0.3333, 0.5, 0.4367], ["Ga", 0.5, 0.8333, 0.4367], ["Ga", 0.5, 0.3333, 0.4367], ["Ga", 0.6667, 0.6667, 0.4367], ["Ga", 0.8333, 1.0, 0.4367], ["Ga", 0.6667, 0.1667, 0.4367], ["Ga", 0.8333, 0.5, 0.4367], ["Ga", 0.0, 0.8333, 0.4367], ["Ga", 1.0, 0.3333, 0.4367], ["N", 0.0, 0.5, 0.4229], ["N", 0.1667, 0.8333, 0.4229], ["N", 0.0, 0.0, 0.4229], ["N", 0.1667, 0.3333, 0.4229], ["N", 0.3333, 0.6667, 0.4229], ["N", 0.3333, 0.1667, 0.4229], ["N", 0.5, 0.5, 0.4229], ["N", 0.6667, 0.8333, 0.4229], ["N", 0.5, 0.0, 0.4229], ["N", 0.6667, 0.3333, 0.4229], ["N", 0.8333, 0.6667, 0.4229], ["N", 0.8333, 0.1667, 0.4229], ["Ga", 0.0, 0.5, 0.3808], ["Ga", 0.1667, 0.8333, 0.3808], ["Ga", 0.0, 0.0, 0.3808], ["Ga", 0.1667, 0.3333, 0.3808], ["Ga", 0.3333, 0.6667, 0.3808], ["Ga", 0.3333, 0.1667, 0.3808], ["Ga", 0.5, 0.5, 0.3808], ["Ga", 0.6667, 0.8333, 0.3808], ["Ga", 0.5, 0.0, 0.3808], ["Ga", 0.6667, 0.3333, 0.3808], ["Ga", 0.8333, 0.6667, 0.3808], ["Ga", 0.8333, 0.1667, 0.3808], ["N", 0.1667, 0.6667, 0.367], ["N", 0.3333, 1.0, 0.367], ["N", 0.1667, 0.1667, 0.367], ["N", 0.3333, 0.5, 0.367], ["N", 0.5, 0.8333, 0.367], ["N", 0.5, 0.3333, 0.367], ["N", 0.6667, 0.6667, 0.367], ["N", 0.8333, 1.0, 0.367], ["N", 0.6667, 0.1667, 0.367], ["N", 0.8333, 0.5, 0.367], ["N", 0.0, 0.8333, 0.367], ["N", 1.0, 0.3333, 0.367], ["H", 0.3333, 1.0, 0.345], ["H", 0.1667, 0.1667, 0.345], ["H", 0.3333, 0.5, 0.345], ["H", 0.5, 0.8333, 0.345], ["H", 0.6667, 0.6667, 0.345], ["H", 0.6667, 0.1667, 0.345], ["H", 0.8333, 0.5, 0.345], ["H", 0.0, 0.8333, 0.345], ["H", 1.0, 0.3333, 0.345], ["Ga", 0.0054, 0.4997, 0.0042], ["Ga", 0.1724, 0.8336, 0.004], ["Ga", 0.0034, 0.0006, 0.0002], ["Ga", 0.1804, 0.3324, 0.9995], ["Ga", 0.3378, 0.672, 0.0003], ["Ga", 0.3316, 0.1647, 0.9983], ["Ga", 0.4987, 0.5011, 0.9989], ["Ga", 0.6736, 0.8248, 0.9984], ["Ga", 0.515, 0.0167, 0.0011], ["Ga", 0.6566, 0.3112, 0.0004], ["Ga", 0.8458, 0.6656, 0.9991], ["Ga", 0.836, 0.1637, 0.0012], ["N", 0.1711, 0.6668, 0.0163], ["N", 0.3393, 0.0024, 0.0136], ["N", 0.1682, 0.1621, 0.0147], ["N", 0.3369, 0.5068, 0.0144], ["N", 0.5116, 0.8401, 0.0114], ["N", 0.4988, 0.332, 0.012], ["N", 0.6748, 0.6615, 0.0131], ["N", 0.8334, 0.9942, 0.0131], ["N", 0.6795, 0.168, 0.0185], ["N", 0.8285, 0.4899, 0.0121], ["N", 0.0045, 0.8335, 0.0145], ["N", 0.0092, 0.3313, 0.0124], ["Ga", 0.1681, 0.6669, 0.0575], ["Ga", 0.3348, 0.0016, 0.0561], ["Ga", 0.167, 0.1658, 0.0561], ["Ga", 0.3336, 0.5008, 0.056], ["Ga", 0.5025, 0.8348, 0.0551], ["Ga", 0.4994, 0.3333, 0.0551], ["Ga", 0.6675, 0.6659, 0.0554], ["Ga", 0.8327, 0.9988, 0.0556], ["Ga", 0.6682, 0.167, 0.0583], ["Ga", 0.8313, 0.4985, 0.0556], ["Ga", 0.9998, 0.8336, 0.0564], ["Ga", 0.0014, 0.3318, 0.0557], ["N", 0.0, 0.5, 0.0698], ["N", 0.1667, 0.8333, 0.0698], ["N", 0.0, 0.0, 0.0698], ["N", 0.1667, 0.3333, 0.0698], ["N", 0.3333, 0.6667, 0.0698], ["N", 0.3333, 0.1667, 0.0698], ["N", 0.5, 0.5, 0.0698], ["N", 0.6667, 0.8333, 0.0698], ["N", 0.5, 0.0, 0.0698], ["N", 0.6667, 0.3333, 0.0698], ["N", 0.8333, 0.6667, 0.0698], ["N", 0.8333, 0.1667, 0.0698], ["Ga", 0.0, 0.5, 0.1119], ["Ga", 0.1667, 0.8333, 0.1119], ["Ga", 0.0, 0.0, 0.1119], ["Ga", 0.1667, 0.3333, 0.1119], ["Ga", 0.3333, 0.6667, 0.1119], ["Ga", 0.3333, 0.1667, 0.1119], ["Ga", 0.5, 0.5, 0.1119], ["Ga", 0.6667, 0.8333, 0.1119], ["Ga", 0.5, 0.0, 0.1119], ["Ga", 0.6667, 0.3333, 0.1119], ["Ga", 0.8333, 0.6667, 0.1119], ["Ga", 0.8333, 0.1667, 0.1119], ["N", 0.1667, 0.6667, 0.1257], ["N", 0.3333, 1.0, 0.1257], ["N", 0.1667, 0.1667, 0.1257], ["N", 0.3333, 0.5, 0.1257], ["N", 0.5, 0.8333, 0.1257], ["N", 0.5, 0.3333, 0.1257], ["N", 0.6667, 0.6667, 0.1257], ["N", 0.8333, 1.0, 0.1257], ["N", 0.6667, 0.1667, 0.1257], ["N", 0.8333, 0.5, 0.1257], ["N", 0.0, 0.8333, 0.1257], ["N", 1.0, 0.3333, 0.1257], ["Ga", 0.1667, 0.6667, 0.1679], ["Ga", 0.3333, 1.0, 0.1679], ["Ga", 0.1667, 0.1667, 0.1679], ["Ga", 0.3333, 0.5, 0.1679], ["Ga", 0.5, 0.8333, 0.1679], ["Ga", 0.5, 0.3333, 0.1679], ["Ga", 0.6667, 0.6667, 0.1679], ["Ga", 0.8333, 1.0, 0.1679], ["Ga", 0.6667, 0.1667, 0.1679], ["Ga", 0.8333, 0.5, 0.1679], ["Ga", 0.0, 0.8333, 0.1679], ["Ga", 1.0, 0.3333, 0.1679], ["N", 0.0, 0.5, 0.1817], ["N", 0.1667, 0.8333, 0.1817], ["N", 0.0, 0.0, 0.1817], ["N", 0.1667, 0.3333, 0.1817], ["N", 0.3333, 0.6667, 0.1817], ["N", 0.3333, 0.1667, 0.1817], ["N", 0.5, 0.5, 0.1817], ["N", 0.6667, 0.8333, 0.1817], ["N", 0.5, 0.0, 0.1817], ["N", 0.6667, 0.3333, 0.1817], ["N", 0.8333, 0.6667, 0.1817], ["N", 0.8333, 0.1667, 0.1817], ["Ga", 0.0, 0.5, 0.2239], ["Ga", 0.1667, 0.8333, 0.2239], ["Ga", 0.0, 0.0, 0.2239], ["Ga", 0.1667, 0.3333, 0.2239], ["Ga", 0.3333, 0.6667, 0.2239], ["Ga", 0.3333, 0.1667, 0.2239], ["Ga", 0.5, 0.5, 0.2239], ["Ga", 0.6667, 0.8333, 0.2239], ["Ga", 0.5, 0.0, 0.2239], ["Ga", 0.6667, 0.3333, 0.2239], ["Ga", 0.8333, 0.6667, 0.2239], ["Ga", 0.8333, 0.1667, 0.2239], ["N", 0.1667, 0.6667, 0.2377], ["N", 0.3333, 1.0, 0.2377], ["N", 0.1667, 0.1667, 0.2377], ["N", 0.3333, 0.5, 0.2377], ["N", 0.5, 0.8333, 0.2377], ["N", 0.5, 0.3333, 0.2377], ["N", 0.6667, 0.6667, 0.2377], ["N", 0.8333, 1.0, 0.2377], ["N", 0.6667, 0.1667, 0.2377], ["N", 0.8333, 0.5, 0.2377], ["N", 0.0, 0.8333, 0.2377], ["N", 1.0, 0.3333, 0.2377], ["H", 0.3333, 1.0, 0.2596], ["H", 0.1667, 0.1667, 0.2596], ["H", 0.3333, 0.5, 0.2596], ["H", 0.5, 0.8333, 0.2596], ["H", 0.6667, 0.6667, 0.2596], ["H", 0.6667, 0.1667, 0.2596], ["H", 0.8333, 0.5, 0.2596], ["H", 0.0, 0.8333, 0.2596], ["H", 1.0, 0.3333, 0.2596], ["N", 0.4397, 0.7988, 0.8892], ["O", 0.6817, 0.1882, 0.8516], ["O", 0.5197, 0.1835, 0.8019], ["O", 0.8244, 0.9487, 0.8501], ["O", 0.1889, 0.3071, 0.6429], ["O", 0.9763, 0.4062, 0.7238], ["O", 0.3097, 0.2712, 0.6888], ["B", 0.8475, 0.8437, 0.7091], ["B", 0.6185, 0.6338, 0.9464], ["O", 0.9832, 0.931, 0.7831], ["B", 0.4623, 0.71, 0.8742], ["O", 0.3634, 0.9017, 0.9297], ["B", 0.9704, 0.4508, 0.943], ["O", 0.592, 0.3843, 0.7721], ["N", 0.4484, 0.8067, 0.7009], ["N", 0.6603, 0.3504, 0.6411], ["B", 0.9892, 0.737, 0.8138], ["O", 0.4502, 0.685, 0.7387], ["O", 0.272, 0.9765, 0.8416], ["B", 0.2134, 0.0908, 0.7439], ["B", 0.872, 0.854, 0.6549], ["B", 0.0872, 0.9027, 0.7782], ["B", 0.7583, 0.3258, 0.6553], ["B", 0.6422, 0.3338, 0.751], ["O", 0.5119, 0.6144, 0.6936], ["Hf", 0.3548, 0.4877, 0.6675], ["O", 0.2819, 0.7591, 0.7448], ["Hf", 0.9199, 0.0353, 0.7584], ["O", 0.8575, 0.6185, 0.8118], ["O", 0.7989, 0.8892, 0.7308], ["O", 0.3417, 0.1638, 0.7304], ["O", 0.0303, 0.5466, 0.648], ["O", 0.8257, 0.8721, 0.6812], ["O", 0.8284, 0.7287, 0.6428], ["B", 0.2577, 0.6831, 0.7705], ["B", 0.2984, 0.8017, 0.9512], ["B", 0.6532, 0.4676, 0.9132], ["B", 0.7795, 0.911, 0.8226], ["B", 0.0213, 0.3644, 0.9022], ["O", 0.3122, 0.1254, 0.6418], ["O", 0.3453, 0.7222, 0.9616], ["O", 0.068, 0.6754, 0.9217], ["Hf", 0.1173, 0.1334, 0.6708], ["B", 0.039, 0.8197, 0.6949], ["O", 0.7031, 0.781, 0.8122], ["B", 0.0833, 0.687, 0.6576], ["B", 0.357, 0.4462, 0.9466], ["O", 0.0437, 0.3967, 0.9313], ["B", 0.4401, 0.8769, 0.7992], ["N", 0.4887, 0.5406, 0.9592], ["N", 0.2556, 0.3263, 0.9637], ["O", 0.3774, 0.6296, 0.6401], ["O", 0.4926, 0.9769, 0.7776], ["B", 0.3867, 0.7618, 0.7297], ["B", 0.3607, 0.1947, 0.7019], ["B", 0.8506, 0.4891, 0.8096], ["O", 0.5381, 0.3449, 0.9205], ["O", 0.1048, 0.114, 0.7387], ["O", 0.1788, 0.8039, 0.9634], ["O", 0.926, 0.7044, 0.9599], ["Hf", 0.9005, 0.8602, 0.9338], ["N", 0.5682, 0.1565, 0.9689], ["O", 0.9946, 0.0099, 0.961], ["O", 0.9281, 0.7829, 0.7138], ["B", 0.0961, 0.7846, 0.903], ["O", 0.5124, 0.4615, 0.6427], ["B", 0.2417, 0.2113, 0.9465], ["O", 0.8205, 0.4147, 0.8343], ["O", 0.3367, 0.7455, 0.7945], ["O", 0.2039, 0.9896, 0.7624], ["B", 0.6843, 0.1577, 0.9516], ["O", 0.6557, 0.1531, 0.923], ["B", 0.5542, 0.3302, 0.7993], ["O", 0.1662, 0.7976, 0.8779], ["O", 0.4707, 0.0305, 0.6467], ["B", 0.3984, 0.0968, 0.6575], ["B", 0.8102, 0.8574, 0.8725], ["B", 0.5433, 0.1165, 0.7774], ["O", 0.4425, 0.0278, 0.8893], ["O", 0.9941, 0.1919, 0.6869], ["O", 0.028, 0.5502, 0.9647], ["O", 0.6564, 0.9233, 0.6429], ["O", 0.7454, 0.46, 0.8933], ["O", 0.6758, 0.1034, 0.7075], ["B", 0.1608, 0.8635, 0.8528], ["B", 0.0423, 0.6874, 0.9516], ["O", 0.8681, 0.4399, 0.7842], ["Hf", 0.471, 0.1443, 0.9284], ["O", 0.7944, 0.3747, 0.6837], ["O", 0.683, 0.5977, 0.9244], ["O", 0.8221, 0.0258, 0.8031], ["O", 0.9198, 0.3818, 0.8881], ["B", 0.6001, 0.4219, 0.6555], ["O", 0.4953, 0.9169, 0.826], ["O", 0.9714, 0.9818, 0.6416], ["O", 0.704, 0.7676, 0.958], ["O", 0.0316, 0.7974, 0.8397], ["O", 0.1615, 0.5473, 0.7724], ["O", 0.8295, 0.2606, 0.6454], ["O", 0.1146, 0.9567, 0.6867], ["O", 0.7803, 0.7244, 0.8661], ["O", 0.8965, 0.2524, 0.8268], ["B", 0.833, 0.4163, 0.9034], ["O", 0.8435, 0.4227, 0.9334], ["O", 0.0777, 0.7846, 0.7903], ["O", 0.8183, 0.1544, 0.7497], ["O", 0.0596, 0.8782, 0.9111], ["O", 0.0509, 0.7071, 0.6852], ["O", 0.2057, 0.205, 0.9176], ["O", 0.2016, 0.4874, 0.688], ["O", 0.7118, 0.4185, 0.7283], ["B", 0.7054, 0.1458, 0.7353], ["Hf", 0.5757, 0.967, 0.676], ["B", 0.7993, 0.2821, 0.8387], ["B", 0.7111, 0.4148, 0.6995], ["B", 0.485, 0.6968, 0.7096], ["Hf", 0.0027, 0.3747, 0.6841], ["O", 0.4256, 0.1347, 0.6861], ["N", 0.6231, 0.1957, 0.7531], ["B", 0.4161, 0.896, 0.901], ["Hf", 0.6367, 0.6128, 0.8373], ["O", 0.6232, 0.4445, 0.6846], ["O", 0.8279, 0.9072, 0.8997], ["Hf", 0.9855, 0.3813, 0.7642], ["O", 0.0109, 0.2283, 0.7864], ["O", 0.3035, 0.1342, 0.9565], ["O", 0.5549, 0.4054, 0.8217], ["O", 0.1574, 0.7999, 0.6409], ["O", 0.7992, 0.1617, 0.9626], ["B", 0.9117, 0.1694, 0.8078], ["N", 0.4923, 0.6286, 0.8586], ["B", 0.211, 0.3277, 0.9082], ["O", 0.1078, 0.3233, 0.8903], ["O", 0.3199, 0.4517, 0.9182], ["Hf", 0.48, 0.0601, 0.8458]]}, "structure_after_r2scan": {"lattice_angstrom": [[9.567, 5.524, 0.0], [-9.567, 5.524, 0.0], [0.0, 0.0, 46.405]], "sites_fractional": [["Ga", 0.0057, 0.5096, 0.6072], ["Ga", 0.1664, 0.8304, 0.6027], ["Ga", 0.9956, 0.9985, 0.6016], ["Ga", 0.169, 0.3317, 0.6043], ["Ga", 0.3357, 0.6621, 0.6046], ["Ga", 0.3298, 0.1641, 0.6026], ["Ga", 0.5002, 0.4998, 0.6035], ["Ga", 0.6614, 0.8465, 0.6077], ["Ga", 0.4945, 0.0026, 0.6051], ["Ga", 0.6633, 0.3374, 0.6019], ["Ga", 0.8328, 0.6772, 0.605], ["Ga", 0.8296, 0.1771, 0.6072], ["N", 0.1704, 0.6643, 0.5902], ["N", 0.331, 0.9986, 0.5897], ["N", 0.1635, 0.1637, 0.5899], ["N", 0.3331, 0.4948, 0.5894], ["N", 0.4953, 0.8374, 0.5913], ["N", 0.4952, 0.3318, 0.589], ["N", 0.6633, 0.6755, 0.5922], ["N", 0.8311, 0.009, 0.5917], ["N", 0.6631, 0.1673, 0.5911], ["N", 0.8375, 0.5092, 0.5919], ["N", 0.0008, 0.8347, 0.5895], ["N", 0.0011, 0.3384, 0.5931], ["Ga", 0.1673, 0.6655, 0.5487], ["Ga", 0.3335, 0.9995, 0.5482], ["Ga", 0.1665, 0.1667, 0.5482], ["Ga", 0.3333, 0.4993, 0.5483], ["Ga", 0.4994, 0.8338, 0.5493], ["Ga", 0.499, 0.3333, 0.5478], ["Ga", 0.6662, 0.6686, 0.5495], ["Ga", 0.8319, 0.0012, 0.5493], ["Ga", 0.6662, 0.1657, 0.5489], ["Ga", 0.8356, 0.5026, 0.5493], ["Ga", 0.0001, 0.8331, 0.5481], ["Ga", 0.0001, 0.3343, 0.5499], ["N", 0.0, 0.5, 0.5349], ["N", 0.1667, 0.8333, 0.5349], ["N", 0.0, 0.0, 0.5349], ["N", 0.1667, 0.3333, 0.5349], ["N", 0.3333, 0.6667, 0.5349], ["N", 0.3333, 0.1667, 0.5349], ["N", 0.5, 0.5, 0.5349], ["N", 0.6667, 0.8333, 0.5349], ["N", 0.5, 0.0, 0.5349], ["N", 0.6667, 0.3333, 0.5349], ["N", 0.8333, 0.6667, 0.5349], ["N", 0.8333, 0.1667, 0.5349], ["Ga", 0.0, 0.5, 0.4927], ["Ga", 0.1667, 0.8333, 0.4927], ["Ga", 0.0, 0.0, 0.4927], ["Ga", 0.1667, 0.3333, 0.4927], ["Ga", 0.3333, 0.6667, 0.4927], ["Ga", 0.3333, 0.1667, 0.4927], ["Ga", 0.5, 0.5, 0.4927], ["Ga", 0.6667, 0.8333, 0.4927], ["Ga", 0.5, 0.0, 0.4927], ["Ga", 0.6667, 0.3333, 0.4927], ["Ga", 0.8333, 0.6667, 0.4927], ["Ga", 0.8333, 0.1667, 0.4927], ["N", 0.1667, 0.6667, 0.4789], ["N", 0.3333, 1.0, 0.4789], ["N", 0.1667, 0.1667, 0.4789], ["N", 0.3333, 0.5, 0.4789], ["N", 0.5, 0.8333, 0.4789], ["N", 0.5, 0.3333, 0.4789], ["N", 0.6667, 0.6667, 0.4789], ["N", 0.8333, 1.0, 0.4789], ["N", 0.6667, 0.1667, 0.4789], ["N", 0.8333, 0.5, 0.4789], ["N", 0.0, 0.8333, 0.4789], ["N", 1.0, 0.3333, 0.4789], ["Ga", 0.1667, 0.6667, 0.4367], ["Ga", 0.3333, 1.0, 0.4367], ["Ga", 0.1667, 0.1667, 0.4367], ["Ga", 0.3333, 0.5, 0.4367], ["Ga", 0.5, 0.8333, 0.4367], ["Ga", 0.5, 0.3333, 0.4367], ["Ga", 0.6667, 0.6667, 0.4367], ["Ga", 0.8333, 1.0, 0.4367], ["Ga", 0.6667, 0.1667, 0.4367], ["Ga", 0.8333, 0.5, 0.4367], ["Ga", 0.0, 0.8333, 0.4367], ["Ga", 1.0, 0.3333, 0.4367], ["N", 0.0, 0.5, 0.4229], ["N", 0.1667, 0.8333, 0.4229], ["N", 0.0, 0.0, 0.4229], ["N", 0.1667, 0.3333, 0.4229], ["N", 0.3333, 0.6667, 0.4229], ["N", 0.3333, 0.1667, 0.4229], ["N", 0.5, 0.5, 0.4229], ["N", 0.6667, 0.8333, 0.4229], ["N", 0.5, 0.0, 0.4229], ["N", 0.6667, 0.3333, 0.4229], ["N", 0.8333, 0.6667, 0.4229], ["N", 0.8333, 0.1667, 0.4229], ["Ga", 0.0, 0.5, 0.3808], ["Ga", 0.1667, 0.8333, 0.3808], ["Ga", 0.0, 0.0, 0.3808], ["Ga", 0.1667, 0.3333, 0.3808], ["Ga", 0.3333, 0.6667, 0.3808], ["Ga", 0.3333, 0.1667, 0.3808], ["Ga", 0.5, 0.5, 0.3808], ["Ga", 0.6667, 0.8333, 0.3808], ["Ga", 0.5, 0.0, 0.3808], ["Ga", 0.6667, 0.3333, 0.3808], ["Ga", 0.8333, 0.6667, 0.3808], ["Ga", 0.8333, 0.1667, 0.3808], ["N", 0.1667, 0.6667, 0.367], ["N", 0.3333, 1.0, 0.367], ["N", 0.1667, 0.1667, 0.367], ["N", 0.3333, 0.5, 0.367], ["N", 0.5, 0.8333, 0.367], ["N", 0.5, 0.3333, 0.367], ["N", 0.6667, 0.6667, 0.367], ["N", 0.8333, 1.0, 0.367], ["N", 0.6667, 0.1667, 0.367], ["N", 0.8333, 0.5, 0.367], ["N", 0.0, 0.8333, 0.367], ["N", 1.0, 0.3333, 0.367], ["H", 0.3333, 1.0, 0.345], ["H", 0.1667, 0.1667, 0.345], ["H", 0.3333, 0.5, 0.345], ["H", 0.5, 0.8333, 0.345], ["H", 0.6667, 0.6667, 0.345], ["H", 0.6667, 0.1667, 0.345], ["H", 0.8333, 0.5, 0.345], ["H", 0.0, 0.8333, 0.345], ["H", 1.0, 0.3333, 0.345], ["Ga", 0.0026, 0.4997, 0.0038], ["Ga", 0.1684, 0.833, 0.0038], ["Ga", 0.9995, 0.9995, 0.9996], ["Ga", 0.1775, 0.3315, 0.9992], ["Ga", 0.3348, 0.6727, 1.0], ["Ga", 0.328, 0.1635, 0.9979], ["Ga", 0.4952, 0.5015, 0.9986], ["Ga", 0.6696, 0.8249, 0.9983], ["Ga", 0.5115, 0.0168, 0.0005], ["Ga", 0.6527, 0.3103, 0.9998], ["Ga", 0.8418, 0.6652, 0.9989], ["Ga", 0.8327, 0.1631, 0.0006], ["N", 0.1681, 0.6666, 0.0162], ["N", 0.336, 0.0017, 0.0136], ["N", 0.1651, 0.1608, 0.0146], ["N", 0.3336, 0.5067, 0.0143], ["N", 0.5082, 0.8402, 0.0116], ["N", 0.4951, 0.3316, 0.0119], ["N", 0.6713, 0.6613, 0.0131], ["N", 0.8305, 0.9942, 0.0131], ["N", 0.6765, 0.1677, 0.0183], ["N", 0.8259, 0.4899, 0.0122], ["N", 0.0012, 0.8331, 0.0144], ["N", 0.0062, 0.3311, 0.0122], ["Ga", 0.1679, 0.6668, 0.0573], ["Ga", 0.3344, 0.0014, 0.0559], ["Ga", 0.1665, 0.1656, 0.0559], ["Ga", 0.3331, 0.5009, 0.0558], ["Ga", 0.5022, 0.835, 0.0549], ["Ga", 0.4989, 0.3333, 0.0549], ["Ga", 0.6672, 0.6658, 0.0553], ["Ga", 0.8324, 0.9988, 0.0554], ["Ga", 0.668, 0.1671, 0.0581], ["Ga", 0.8306, 0.4983, 0.0554], ["Ga", 0.9995, 0.8338, 0.0562], ["Ga", 0.001, 0.3319, 0.0554], ["N", 0.0, 0.5, 0.0698], ["N", 0.1667, 0.8333, 0.0698], ["N", 0.0, 0.0, 0.0698], ["N", 0.1667, 0.3333, 0.0698], ["N", 0.3333, 0.6667, 0.0698], ["N", 0.3333, 0.1667, 0.0698], ["N", 0.5, 0.5, 0.0698], ["N", 0.6667, 0.8333, 0.0698], ["N", 0.5, 0.0, 0.0698], ["N", 0.6667, 0.3333, 0.0698], ["N", 0.8333, 0.6667, 0.0698], ["N", 0.8333, 0.1667, 0.0698], ["Ga", 0.0, 0.5, 0.1119], ["Ga", 0.1667, 0.8333, 0.1119], ["Ga", 0.0, 0.0, 0.1119], ["Ga", 0.1667, 0.3333, 0.1119], ["Ga", 0.3333, 0.6667, 0.1119], ["Ga", 0.3333, 0.1667, 0.1119], ["Ga", 0.5, 0.5, 0.1119], ["Ga", 0.6667, 0.8333, 0.1119], ["Ga", 0.5, 0.0, 0.1119], ["Ga", 0.6667, 0.3333, 0.1119], ["Ga", 0.8333, 0.6667, 0.1119], ["Ga", 0.8333, 0.1667, 0.1119], ["N", 0.1667, 0.6667, 0.1257], ["N", 0.3333, 1.0, 0.1257], ["N", 0.1667, 0.1667, 0.1257], ["N", 0.3333, 0.5, 0.1257], ["N", 0.5, 0.8333, 0.1257], ["N", 0.5, 0.3333, 0.1257], ["N", 0.6667, 0.6667, 0.1257], ["N", 0.8333, 1.0, 0.1257], ["N", 0.6667, 0.1667, 0.1257], ["N", 0.8333, 0.5, 0.1257], ["N", 0.0, 0.8333, 0.1257], ["N", 1.0, 0.3333, 0.1257], ["Ga", 0.1667, 0.6667, 0.1679], ["Ga", 0.3333, 1.0, 0.1679], ["Ga", 0.1667, 0.1667, 0.1679], ["Ga", 0.3333, 0.5, 0.1679], ["Ga", 0.5, 0.8333, 0.1679], ["Ga", 0.5, 0.3333, 0.1679], ["Ga", 0.6667, 0.6667, 0.1679], ["Ga", 0.8333, 1.0, 0.1679], ["Ga", 0.6667, 0.1667, 0.1679], ["Ga", 0.8333, 0.5, 0.1679], ["Ga", 0.0, 0.8333, 0.1679], ["Ga", 1.0, 0.3333, 0.1679], ["N", 0.0, 0.5, 0.1817], ["N", 0.1667, 0.8333, 0.1817], ["N", 0.0, 0.0, 0.1817], ["N", 0.1667, 0.3333, 0.1817], ["N", 0.3333, 0.6667, 0.1817], ["N", 0.3333, 0.1667, 0.1817], ["N", 0.5, 0.5, 0.1817], ["N", 0.6667, 0.8333, 0.1817], ["N", 0.5, 0.0, 0.1817], ["N", 0.6667, 0.3333, 0.1817], ["N", 0.8333, 0.6667, 0.1817], ["N", 0.8333, 0.1667, 0.1817], ["Ga", 0.0, 0.5, 0.2239], ["Ga", 0.1667, 0.8333, 0.2239], ["Ga", 0.0, 0.0, 0.2239], ["Ga", 0.1667, 0.3333, 0.2239], ["Ga", 0.3333, 0.6667, 0.2239], ["Ga", 0.3333, 0.1667, 0.2239], ["Ga", 0.5, 0.5, 0.2239], ["Ga", 0.6667, 0.8333, 0.2239], ["Ga", 0.5, 0.0, 0.2239], ["Ga", 0.6667, 0.3333, 0.2239], ["Ga", 0.8333, 0.6667, 0.2239], ["Ga", 0.8333, 0.1667, 0.2239], ["N", 0.1667, 0.6667, 0.2377], ["N", 0.3333, 1.0, 0.2377], ["N", 0.1667, 0.1667, 0.2377], ["N", 0.3333, 0.5, 0.2377], ["N", 0.5, 0.8333, 0.2377], ["N", 0.5, 0.3333, 0.2377], ["N", 0.6667, 0.6667, 0.2377], ["N", 0.8333, 1.0, 0.2377], ["N", 0.6667, 0.1667, 0.2377], ["N", 0.8333, 0.5, 0.2377], ["N", 0.0, 0.8333, 0.2377], ["N", 1.0, 0.3333, 0.2377], ["H", 0.3333, 1.0, 0.2596], ["H", 0.1667, 0.1667, 0.2596], ["H", 0.3333, 0.5, 0.2596], ["H", 0.5, 0.8333, 0.2596], ["H", 0.6667, 0.6667, 0.2596], ["H", 0.6667, 0.1667, 0.2596], ["H", 0.8333, 0.5, 0.2596], ["H", 0.0, 0.8333, 0.2596], ["H", 1.0, 0.3333, 0.2596], ["N", 0.411, 0.7897, 0.8889], ["O", 0.6581, 0.2013, 0.8539], ["O", 0.5102, 0.1832, 0.8005], ["O", 0.7855, 0.9365, 0.8509], ["O", 0.1925, 0.3097, 0.6429], ["O", 0.9777, 0.4026, 0.7245], ["O", 0.3104, 0.2736, 0.6897], ["B", 0.8565, 0.8459, 0.7101], ["B", 0.6079, 0.6337, 0.9464], ["O", 0.9836, 0.9319, 0.7849], ["B", 0.4215, 0.6998, 0.8717], ["O", 0.3537, 0.904, 0.9296], ["B", 0.9648, 0.4519, 0.9427], ["O", 0.6024, 0.3934, 0.773], ["N", 0.4601, 0.8147, 0.7013], ["N", 0.6607, 0.3517, 0.6417], ["B", 0.9849, 0.7457, 0.8148], ["O", 0.4638, 0.6939, 0.7391], ["O", 0.2519, 0.9932, 0.8438], ["B", 0.2149, 0.0968, 0.746], ["B", 0.8772, 0.8548, 0.6555], ["B", 0.094, 0.9116, 0.7811], ["B", 0.7608, 0.3299, 0.6558], ["B", 0.6509, 0.3421, 0.7516], ["O", 0.5167, 0.6181, 0.6936], ["Hf", 0.3575, 0.4906, 0.6684], ["O", 0.2888, 0.7596, 0.7446], ["Hf", 0.9177, 0.0339, 0.7605], ["O", 0.8603, 0.6246, 0.8107], ["O", 0.8064, 0.8899, 0.7318], ["O", 0.3402, 0.1635, 0.7311], ["O", 0.0341, 0.5503, 0.6481], ["O", 0.8341, 0.8732, 0.6821], ["O", 0.8318, 0.7295, 0.6431], ["B", 0.2676, 0.6824, 0.77], ["B", 0.2896, 0.8038, 0.9509], ["B", 0.6483, 0.4704, 0.913], ["B", 0.7492, 0.9035, 0.8228], ["B", 0.0158, 0.3656, 0.9017], ["O", 0.3141, 0.1288, 0.6421], ["O", 0.3395, 0.7276, 0.9619], ["O", 0.0578, 0.6764, 0.9214], ["Hf", 0.1202, 0.1359, 0.6709], ["B", 0.0484, 0.8242, 0.6956], ["O", 0.6683, 0.7758, 0.8116], ["B", 0.089, 0.6907, 0.6578], ["B", 0.3489, 0.443, 0.9461], ["O", 0.041, 0.4018, 0.9307], ["B", 0.439, 0.8829, 0.7988], ["N", 0.4786, 0.5398, 0.9591], ["N", 0.2486, 0.3227, 0.9631], ["O", 0.377, 0.6299, 0.6404], ["O", 0.4996, 0.9811, 0.7771], ["B", 0.3975, 0.7684, 0.7299], ["B", 0.3607, 0.1958, 0.7027], ["B", 0.8515, 0.4959, 0.8084], ["O", 0.534, 0.3462, 0.9202], ["O", 0.1056, 0.1195, 0.7415], ["O", 0.1689, 0.8037, 0.9632], ["O", 0.9157, 0.7033, 0.9598], ["Hf", 0.8841, 0.8573, 0.9332], ["N", 0.5633, 0.1561, 0.9687], ["O", 0.9861, 0.0073, 0.9607], ["O", 0.9388, 0.7871, 0.7148], ["B", 0.0809, 0.7828, 0.9023], ["O", 0.5143, 0.4639, 0.6431], ["B", 0.2324, 0.2061, 0.946], ["O", 0.8029, 0.4141, 0.8322], ["O", 0.3455, 0.7475, 0.794], ["O", 0.2103, 0.0011, 0.7655], ["B", 0.679, 0.1565, 0.9512], ["O", 0.6479, 0.1501, 0.9227], ["B", 0.5455, 0.33, 0.7988], ["O", 0.1513, 0.8011, 0.8772], ["O", 0.4728, 0.0342, 0.647], ["B", 0.4007, 0.1006, 0.6579], ["B", 0.7685, 0.841, 0.8725], ["B", 0.5449, 0.1202, 0.7768], ["O", 0.429, 0.0277, 0.8886], ["O", 0.9972, 0.1953, 0.6865], ["O", 0.0206, 0.5509, 0.9645], ["O", 0.6602, 0.9277, 0.6432], ["O", 0.7437, 0.4662, 0.8937], ["O", 0.6817, 0.1123, 0.7077], ["B", 0.1415, 0.875, 0.8537], ["B", 0.0327, 0.6882, 0.9512], ["O", 0.8833, 0.4505, 0.784], ["Hf", 0.4652, 0.1446, 0.9275], ["O", 0.7995, 0.3821, 0.684], ["O", 0.6752, 0.5997, 0.9247], ["O", 0.8079, 0.02, 0.8035], ["O", 0.9145, 0.3841, 0.8878], ["B", 0.6014, 0.424, 0.6561], ["O", 0.4764, 0.9283, 0.8265], ["O", 0.9751, 0.9826, 0.6418], ["O", 0.6924, 0.7669, 0.9586], ["O", 0.0114, 0.8099, 0.8409], ["O", 0.1753, 0.5449, 0.7715], ["O", 0.8307, 0.2635, 0.6458], ["O", 0.1219, 0.961, 0.6872], ["O", 0.727, 0.7055, 0.8653], ["O", 0.8636, 0.2367, 0.8285], ["B", 0.8278, 0.4177, 0.9034], ["O", 0.8359, 0.4191, 0.9335], ["O", 0.0886, 0.797, 0.7939], ["O", 0.8215, 0.1556, 0.75], ["O", 0.0387, 0.8726, 0.9101], ["O", 0.0604, 0.7113, 0.6857], ["O", 0.1992, 0.201, 0.9171], ["O", 0.2044, 0.4901, 0.6887], ["O", 0.7188, 0.4265, 0.7287], ["B", 0.7111, 0.1523, 0.7358], ["Hf", 0.583, 0.9754, 0.6764], ["B", 0.7754, 0.2818, 0.839], ["B", 0.7157, 0.4207, 0.6999], ["B", 0.4959, 0.7042, 0.7098], ["Hf", 0.0053, 0.3783, 0.6848], ["O", 0.427, 0.1377, 0.6865], ["N", 0.6302, 0.2033, 0.7536], ["B", 0.3987, 0.8947, 0.9], ["Hf", 0.5862, 0.6021, 0.8357], ["O", 0.6249, 0.4472, 0.6852], ["O", 0.797, 0.8905, 0.9], ["Hf", 0.9935, 0.383, 0.7651], ["O", 0.0006, 0.2266, 0.7899], ["O", 0.2963, 0.1312, 0.9564], ["O", 0.5264, 0.3947, 0.821], ["O", 0.1625, 0.8038, 0.6411], ["O", 0.7944, 0.1604, 0.9622], ["B", 0.892, 0.1639, 0.8093], ["N", 0.4363, 0.6096, 0.8553], ["B", 0.2032, 0.3235, 0.9076], ["O", 0.0984, 0.3188, 0.8903], ["O", 0.3138, 0.4467, 0.9175], ["Hf", 0.4597, 0.0723, 0.8449]]}, "definitions": "The barrier for holes is the channel's valence edge less the insulator's, and that for electrons is the insulator's conduction edge less the channel's. By our own rule, the glass's valence edge passes over one filled level for every 20 anions, which in oxides usually puts it 0.2 to 0.7 eV under the highest, and with nitrogen can put it further. Its conduction edge passes over up to as many empty levels that are spread over fewer than ten atoms.", "run_times": ["r²SCAN and HSE06 on the channel's crystal (4 atoms): 11 s on 16 vCPUs (Intel Xeon).", "melt, quench and vibrations of the glass with PET-MAD, 6 runs (126 atoms): 2,631 to 3,437 s each on 4 vCPUs (AMD EPYC).", "r²SCAN relaxation of the glass in the DFT code, 6 runs (126 atoms): 269 to 983 s each on 16 vCPUs (AMD EPYC, Intel Xeon).", "levels of the glass in the DFT code, once with HSE06 and twice with dielectric-dependent PBE0, 6 runs (126 atoms): 377 to 813 s each on 16 vCPUs (AMD EPYC, Intel Xeon).", "melt and quench of the insulator on the channel with PET-MAD, 10 runs (303 atoms): 735 to 3,627 s each on 16 vCPUs (AMD EPYC, Intel Xeon).", "r²SCAN relaxation of the stack in the DFT code, 10 runs (393 atoms): 541 to 1,406 s each on 16 vCPUs (AMD EPYC, Intel Xeon)."]}